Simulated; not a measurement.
{"formula": "Ca2Cu(PO4)2", "space_group": "C2/m", "property": "a calculation that gave no result", "of": {"calculation": "magnetocrystalline anisotropy", "settings": {"functional": "r2SCAN", "self-consistent": false}}, "method": {"name": "magnetocrystalline anisotropy, for the crystal as relaxed in r²SCAN+U (U = 3 eV on Cu)", "program": "dft"}, "notes": ["The remaining notes are on the crystal's structure and ground state.", "In our tests on ten oxides and oxychlorides of divalent Cu, the gap in r²SCAN with a U missed measured ones by 0.4 eV on average, and was from 1.0 too narrow to 0.4 too wide.", "r²SCAN+U can choose the wrong magnetic order, or give one to a crystal that really has none."], "structure": {"cell": {"a": 11.065, "b": 5.04, "c": 6.31, "beta": 108.67}, "sites": [["Ca", "4i", 0.3336, 0, 0.2768], ["Cu", "2a", 0, 0, 0], ["P", "4i", 0.3476, 0, 0.7801], ["O", "4i", 0.2118, 0, 0.6175], ["O", "4i", 0.4468, 0, 0.6608], ["O", "8j", 0.1374, 0.2543, 0.0628]], "relaxed_in": "r²SCAN+U (U = 3 eV on Cu)", "starting_structure": "a calculated one, made by putting other elements into a structure from the Materials Project or the Crystallography Open Database and relaxing it with the learned potential PET-OMat"}, "ground_state": {"method": "r²SCAN+U", "program": "dft", "energy_above_hull_meV_per_atom": 10, "magnetic_order": "antiferromagnetic"}, "notes_on_the_results": {"notes": ["The anisotropy is not settled, since second variation couldn't be solved, and self-consistent runs alone aren't made for an order of so low a symmetry. The finest k-mesh has 32 points, with a smearing of 0.05 eV."]}, "run_times": {"this_calculation": ["r²SCAN single point with force-theorem magnetic anisotropy, stopped by an error (26 atoms, 32 k-points, spin-polarised): 46 s on 16 vCPUs (AMD EPYC).", "r²SCAN single point (26 atoms, 32 k-points, spin-polarised): 31 s on 16 vCPUs (AMD EPYC).", "pymatgen, Ewald sums of magnetic dipoles: 1 s on 4 vCPUs (Intel Xeon).", "Together these used 21 vCPU-minutes."]}}